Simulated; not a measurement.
{"formula": "NbIrCuIn", "space_group": "F-43m", "property": "band gap under pressure", "method": {"name": "r²SCAN, from cells of slightly less and more volume with the shape and atoms relaxed, at 0 K", "program": "dft", "known_error": "In our tests of r²SCAN on nine mostly stiff crystals without moments, the gap's dE/d ln V was on average 1.0 eV from the measured one and its dE/dP 7 meV per GPa, though a soft crystal's error per GPa can be many times that."}, "notes": ["The slopes leave out spin–orbit coupling, which can change them.", "The remaining notes are on the crystal's structure and ground state.", "In an intermetallic compound, boride, carbide or silicide of a transition metal, the gap in r²SCAN can be too wide as well as too narrow."], "caution": "Some of these results are doubtful; see the notes after them.", "structure": {"cell": {"a": 6.345}, "sites": [["Nb", "4a", 0, 0, 0], ["Ir", "4c", 0.25, 0.25, 0.25], ["Cu", "4d", 0.75, 0.75, 0.75], ["In", "4b", 0.5, 0.5, 0.5]], "relaxed_in": "r²SCAN", "starting_structure": "a calculated one from the Open Quantum Materials Database"}, "values": {"gap_slope_with_pressure_meV_per_GPa": 4.2, "gap_slope_with_log_volume_eV": -0.83, "least_direct_gap_slope_with_log_volume_eV": -1.31, "hydrostatic_bulk_modulus_GPa": 196}, "ground_state": {"method": "r²SCAN", "program": "dft", "energy_above_hull_meV_per_atom": 56, "band_gap_eV": 0.39, "band_gap_with_spin_orbit_eV": 0.38, "magnetic_order": "none"}, "notes_on_the_results": {"notes": ["With 1% less and more volume (steps of 0.01 in ln V), and the shape and atoms relaxed, the pressure changes by +2.01 and −1.92 GPa, which is a bulk modulus of 196 GPa.", "The r²SCAN gap changes by +8 meV when squeezed and by −8 meV when stretched, so dE/d ln V is −0.83 eV and dE/dP is 4.2 meV per GPa.", "The least direct gap changes by +13 meV when squeezed and by −13 meV when stretched, so its dE/d ln V is −1.31 eV and its dE/dP is 6.7 meV per GPa.", "A slope of under 1 eV in the volume is within the method's error, so even its sign is unsure."]}, "run_times": {"this_property": ["r²SCAN relaxation in a fixed cell, 3 runs (4 atoms, 9×9×9 k-mesh, 1 step): 6 to 8 s each on 4 vCPUs (Intel Xeon), summing to 22 s.", "r²SCAN single point with band energies, 3 runs (4 atoms, 7×7×7 k-mesh, bands at 35 k-points): 5 s each on 4 vCPUs (Intel Xeon), summing to 15 s.", "Together these used 2.5 vCPU-minutes."]}}